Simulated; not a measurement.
{"formula": "PtBi", "space_group": "P6_3/mmc", "property": "dilute substitutional solute", "of": {"solute": "Al"}, "method": {"name": "r²SCAN supercell, relaxed in a fixed cell and corrected for its strain", "program": "dft", "known_error": "In pure non-magnetic metals, plain r²SCAN missed 22 measured heats of solution by 0.13 eV on average and up to 0.5, 32 changes of volume by 0.6 Å³ and up to 3.8, with transition metals' the worst, and 18 bindings with a vacancy by 0.07 eV and up to 0.2, and all three heats at saturation were 0.3 to 0.7 eV too high; no compound was checked."}, "notes": ["One atom of Al took the place of one of Bi or Pt in a supercell of 48 atoms that repeats every 10.4 Å, and the atoms were relaxed in the fixed cell. Each of two unlike sites was calculated.", "The values leave out spin–orbit coupling."], "caution": "The crystal's structure or ground state is in some doubt; see the notes after the results.", "values": {"replaces": "Bi", "heat_of_solution_from_its_element_eV": -1.42, "chemical_potential_of_the_replaced_atom_for_that_heat_from_its_element_eV": -0.56, "heat_of_solution_at_saturation_eV": 1.01, "change_of_volume_Å3_per_solute_atom": -11.6}, "structure": {"cell": {"a": 4.381, "c": 5.539}, "sites": [["Pt", "2a", 0, 0, 0], ["Bi", "2c", "1/3", "2/3", 0.25]], "relaxed_in": "r²SCAN", "starting_structure": "a measured one from the Crystallography Open Database"}, "ground_state": {"method": "r²SCAN", "program": "dft", "energy_above_hull_meV_per_atom": 0, "magnetic_order": "none"}, "notes_on_the_results": {"notes": ["Its heat of solution on Bi is −1.42 eV, counted from fcc Al (space group Fm-3m), so dissolving it gives off heat. That is for the growth of the host that favours the solute most, with a chemical potential, counted from the element at 0 K, of −0.56 eV for Bi, in equilibrium with elemental Pt. The heat would be 0.17 eV on Pt, in the growth that favours each. So those differences needn't be site preferences. The Al prefers the site of Bi to that of Pt by 1.88 eV where the host is grown poorest in Bi, and the site of Bi to that of Pt by 1.31 eV where it is poorest in Pt. At saturation the heat on Bi is 1.01 eV, with chemical potentials, counted from the elements at 0 K, of −2.15 eV for Al and −0.27 eV for Bi, in equilibrium with solid Pt₂Al from the Materials Project and solid PtBi₂ from the Materials Project. The higher the heat at saturation, the less dissolves.", "With the Al on Bi, relaxing moves the nearest atoms: 6 Pt by 0.23 Å inwards. The Al stays on the site, and as nearest neighbours has 6 Pt at 2.65 Å. By the cell's stress and the host's bulk modulus, each atom of Al would shrink the crystal by 11.6 Å³, or 50% of a mean atom's volume. For the fixed cell's strain, 0.03 eV has been taken off its energy there. This state has no moments, and no run started with one on the solute.", "On Pt the Al would change the volume by +3.7 Å³, and has 2 Pt at 2.50 Å and 6 Bi at 3.00 Å.", "No site between the atoms was calculated. Each cell was relaxed again after the Al had been pushed 0.3 Å off its place, so that no symmetry could hold it. That gained no more than 0.02 eV. A lower form may still have been missed. Zero-point motion and the entropy of vibrations are left out.", "The remaining notes are on the crystal's structure and ground state.", "Learned potentials relaxed some other structures of this formula and put them higher, and DFT didn't calculate them, so one may still be lower."]}, "run_times": {"this_property": ["Choice of a supercell: 4 s on 16 vCPUs (AMD EPYC).", "r²SCAN single point, 3 runs (4 atoms, 1,536 k-points): 11 to 13 s each on 4 vCPUs, summing to 36 s.", "r²SCAN single point, 4 runs (48 atoms): from 40 s (3×3×3 k-mesh, spin-polarised) to 1.7 min (128 k-points) on 16 vCPUs (AMD EPYC), summing to 4.5 min.", "r²SCAN relaxation in a fixed cell, 6 runs (48 atoms, 3×3×3 k-mesh): from 34 s to 1.9 min (both of those: 5 steps) on 16 vCPUs (AMD EPYC), summing to 7.2 min.", "Together these used 3.2 vCPU-hours.", "Its runs, timed or not, include those on the perfect crystal, but not any shared ones behind its elements' energies and its competing phases."]}}